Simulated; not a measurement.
{"formula": "BaCu3InS4", "space_group": "Ama2", "property": "lattice thermal conductivity", "of": {"temperature_K": 300}, "method": {"name": "the phonons' Boltzmann equation with three-phonon, four-phonon and isotope scattering, and wave-like tunnelling between branches, on forces from r²SCAN", "program": "The DFT code, phono3py 4.13 and FourPhonon 1.3, with our own scripts for the force constants", "known_error": "In our tests near 300 K, some in PBEsol, crystals that were too anharmonic for this method or had imaginary modes came out at 0.3 to 4 times the measured value."}, "notes": ["The crystal is taken as perfectly ordered, and any mixing of its elements on one kind of site, as in a solid solution, would usually lower the conductivity, and greatly if their masses differ widely.", "An element's sites are numbered in the order in which the structure lists them.", "Wavevectors q are in the reciprocal axes of the conventional cell.", "The remaining notes are on the crystal's structure and ground state.", "r²SCAN puts Cu's and Ag's filled d levels too high, so such a compound's gap is typically 0.6 to 1.1 eV too narrow, and can close."], "caution": "Some of these results are doubtful; see the notes after them.", "structure": {"cell": {"a": 10.557, "b": 10.763, "c": 6.684}, "sites": [["Ba", "4a", 0, 0, 0], ["Cu", "4b", 0.25, 0.1126, 0.2976], ["Cu", "8c", 0.1234, 0.2136, 0.5879], ["In", "4b", 0.25, 0.3653, 0.0888], ["S", "4b", 0.25, 0.0754, 0.7508], ["S", "4b", 0.25, 0.4056, 0.7296], ["S", "8c", 0.0738, 0.248, 0.2547]], "relaxed_in": "r²SCAN", "starting_structure": "a calculated one from the Open Quantum Materials Database"}, "values": {"conductivity_W_per_m_K": null}, "ground_state": {"method": "r²SCAN", "program": "dft", "energy_above_hull_meV_per_atom": 12, "magnetic_order": "none"}, "notes_on_the_results": {"notes": ["The conductivity isn't settled, since at 300 K the calculated widths of its phonons are on average 32.1% of their frequencies, counting none as over 100%, and we trust this perturbation theory only up to 8%. Without four-phonon scattering, whose calculated rates are unsure once they are so high, the mean width would be 17.3%. The fitted force constants give no imaginary phonon.", "The solution itself came to 0.27 W/(m K), as a mean over directions. That and the figures below may be far off, and count as no values. In our tests, crystals that were too anharmonic mostly came out at 0.4 to 0.9 times their measured conductivities, but CuI at 4 times. The force constants were fitted to the forces in 78 randomly displaced supercells, with Born charges found by perturbation theory with r²SCAN.", "By direction, the solution came to 0.29 W/(m K) along a, 0.26 along b and 0.27 along c.", "The heat capacity is 1.84 MJ/(m³ K). In displacements as large as classical thermal motion's, the cubic forces are 24% of the harmonic ones. The strongest bonds set that figure, which says little of a loosely held atom. Over all the modes, most of which carry little heat, the phonons' widths are on average 32.1% of their frequencies, and would be 17.3% without four-phonon scattering. Four-phonon collisions make 40% of the scattering of those that carry the heat.", "Half of the heat is carried by phonons below 61 cm⁻¹, and nine tenths below 244, in a spectrum that reaches 343 and whose widest gap runs from 145 to 166. Half is carried by free paths of over 0.33 nm, in modes that hold 3.0% of the heat capacity. Half is carried by phonons that are faster than 0.98 km/s, and half by those that live longer than 0.38 ps. These medians follow whichever modes still carry the heat, so more scattering can raise them.", "By frequency, in steps of 50 cm⁻¹ from zero, the shares of the heat are 42, 28, 13, 3, 6 and 4%, with 5% above 300. By branch, counted from the lowest at each wavevector, the first 6 carry 1, 7, 16, 10, 9 and 2%, and the other 48 together 55%.", "These are the 8 modes with the largest shares of the heat on this mesh of 350 wavevectors, each with its number of equivalent wavevectors, its frequency, speed and lifetime, and their joint share: branch 2 at q = (0, 0, 1/7), ×2, 16 cm⁻¹, 2.1 km/s, 4.7 ps, 6.6%; branch 3 at q = (1/5, 1/5, 1/7), ×8, 26 cm⁻¹, 2.3 km/s, 0.78 ps, 3.6%; branch 5 at q = (0, 0, 1/7), ×2, 30 cm⁻¹, 3.9 km/s, 0.68 ps, 3.2%; branch 4 at q = (1/5, 0, 0), ×2, 27 cm⁻¹, 4.1 km/s, 0.58 ps, 2.6%; branch 3 at q = (2/5, 0, 1/7), ×4, 30 cm⁻¹, 1.8 km/s, 1.8 ps, 2.1%; branch 4 at q = (0, 1/5, 0), ×2, 27 cm⁻¹, 4.1 km/s, 0.41 ps, 1.7%; branch 3 at q = (1/5, 0, 2/7), ×4, 34 cm⁻¹, 1.9 km/s, 1.1 ps, 1.4%; branch 3 at q = (0, 2/5, 1/7), ×4, 32 cm⁻¹, 1.9 km/s, 1.0 ps, 1.3%. The modes nearest Γ also stand for the longer waves that the mesh misses, so their shares, and those of the lowest frequencies, depend on the mesh. The four-phonon rates are sampled at random, so the lifetime and share of a mode that is scattered mostly that way can be far off.", "It would be 30% higher without four-phonon scattering, the same with one isotope of each element, and the same by relaxation times, which treat every collision as resisting the flow. Tunnelling between modes gives 84% of it, or 0.23 W/(m K), which is left out of the shares of the heat above. In grains of 100 nm, whose walls scatter every phonon, it is 0.27 W/(m K), or 100% as much. Of the heat in those grains, tunnelling aside, half is carried below 61 cm⁻¹ and nine tenths below 245, and the lowest three branches carry 24%. With the bulk crystal's tunnelling, the conductivity within such a grain is 0.29 W/(m K) along a, 0.26 along b and 0.27 along c. Tunnelling isn't calculated again for the mean values without four-phonon scattering, with one isotope of each element and in grains, but is held at 0.23 W/(m K).", "By the fitted force constants, the lowest optical mode at Γ is 17 cm⁻¹, with 88% of its kinetic energy on Cu (83% on Cu2); and the lowest mode of the waves that double the cell, at q = (1/2, 0, 0), is 10 cm⁻¹, with 77% of its kinetic energy on Cu (69% on Cu2). Under 40 cm⁻¹ the fit can be off by tens of cm⁻¹, and can hide a weak instability.", "At 300 K its phonons are strongly damped. Heat then also shifts their frequencies, which is left out, and can change the value by a third or more.", "Its harmonic spectrum, by frozen waves, leaves it unsettled whether any mode is imaginary. The lowest came out at 4i cm⁻¹ at q = (1/5, 0, 0)."]}, "run_times": {"this_property": ["Drawing of randomly displaced supercells: 1 s on 4 vCPUs (Intel Xeon).", "r²SCAN single point, 82 runs: from 12 s (54 atoms, 6 k-points) to 57 s (90 atoms, 12 k-points) on 16 vCPUs (AMD EPYC), summing to 38 min.", "r²SCAN DFPT permittivity and Born charges with their ground state (18 atoms, 75 k-points, further k-points of its own for the field's response): 2.3 min on 16 vCPUs (AMD EPYC).", "phono3py and FourPhonon, phonon Boltzmann transport with three-phonon scattering and randomly sampled four-phonon processes, after a fit of force constants to given forces (18 atoms, 350 three-phonon q-points): 3.3 min on 16 vCPUs (AMD EPYC).", "Together these used 12 vCPU-hours."]}}